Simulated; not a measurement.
{"formula": "CaCo3Si4O12", "space_group": "P1", "property": "spontaneous polarisation and its reversal", "method": {"name": "r²SCAN+U (U = 2.3 eV on Co), with a search for a non-polar structure from which the Berry phase could be followed, at 0 K", "program": "The DFT code, with our own scripts for that search", "known_error": "The error of these figures isn't known, since our tests against measurement counted no such run."}, "notes": ["References were sought only in the cell of the crystal's magnetic order. An antipolar order that needs a larger cell wasn't tried, and could lie far lower, even below the crystal.", "The remaining notes are on the crystal's structure and ground state.", "In our tests on oxides, the gap in r²SCAN with a U missed measured ones by 0.5 eV on average, and was about as often too wide as too narrow.", "r²SCAN+U can choose the wrong magnetic order, or give one to a crystal that really has none.", "With a U, an order of the d orbitals can distort a crystal far more than it really does."], "caution": "Some of these results are doubtful; see the notes after them.", "values": {"spontaneous_polarisation_μC_per_cm2": null, "switching_barrier_upper_bound_meV_per_atom": null, "polar_well_depth_upper_bound_meV_per_atom": null, "ideal_switching_field_upper_bound_MV_per_cm": null}, "structure": {"cell": {"a": 5.25, "b": 6.622, "c": 6.626, "alpha": 84.98, "beta": 77.43, "gamma": 77.66}, "sites": [["Ca", "1a", 0, 0, 0], ["Co", "1a", 0.0003, 0.3896, 0.613], ["Co", "1a", 0.5005, 0.1999, 0.8007], ["Co", "1a", 0.5005, 0.5564, 0.4469], ["Si", "1a", 0.4908, 0.1022, 0.3194], ["Si", "1a", 0.5091, 0.6815, 0.8997], ["Si", "1a", 0.9992, 0.9152, 0.4958], ["Si", "1a", 0.9997, 0.5038, 0.0862], ["O", "1a", 0.098, 0.3284, 0.9168], ["O", "1a", 0.1155, 0.6793, 0.5638], ["O", "1a", 0.2419, 0.6339, 0.0719], ["O", "1a", 0.2473, 0.9815, 0.3193], ["O", "1a", 0.3978, 0.2694, 0.4991], ["O", "1a", 0.4207, 0.9098, 0.8092], ["O", "1a", 0.5802, 0.1924, 0.0907], ["O", "1a", 0.6023, 0.5031, 0.7309], ["O", "1a", 0.753, 0.6807, 0.0194], ["O", "1a", 0.7572, 0.9293, 0.3664], ["O", "1a", 0.8823, 0.4352, 0.3214], ["O", "1a", 0.9028, 0.0836, 0.6718]], "relaxed_in": "r²SCAN+U (U = 2.3 eV on Co)", "starting_structure": "a calculated one from the Materials Project"}, "ground_state": {"method": "r²SCAN+U", "program": "dft", "energy_above_hull_meV_per_atom": 14, "magnetic_order": "antiferromagnetic"}, "notes_on_the_results": {"notes": ["No polarisation or barrier is given. The reference is a non-polar structure halfway to the reversed crystal, but a point on the way to it couldn't be calculated. Each atom is taken straight to a nearby place of its kind in the reversed copy, so routes on which a group turns far, and most on which layers slide, aren't tried.", "Relaxed with its symmetry held, the reference has space group P-1, and came out 255 meV per atom above the crystal.", "With its own axes and origin, it has a = 4.99 Å, b = 6.57 Å, c = 6.605 Å, alpha = 71.63°, beta = 81.22° and gamma = 81.26°, with Ca at 1a (0, 0, 0), Co at 1g (0, 0.5, 0.5), Co at 2i (0.4971, 0.2985, 0.6969), Si at 1b (0, 0, 0.5), Si at 1c (0, 0.5, 0), Si at 2i (0.4923, 0.7546, 0.7552), O at 2i (0.1341, 0.4007, 0.802), O at 2i (0.1356, 0.8001, 0.4044), O at 2i (0.2089, 0.1978, 0.1989), O at 2i (0.2876, 0.6527, 0.9733), O at 2i (0.2888, 0.9753, 0.6532) and O at 2i (0.4059, 0.3981, 0.3951).", "This reference did relax, but we give no depth for the polar well where a calculation on its route failed or is in doubt.", "With a U this crystal's electrons have several states, which weren't searched again in the reference. That could therefore lie lower, so its energy, the well's depth and the field aren't given as values. Where a reference slides back into the crystal, it is relaxed again from a symmetric filling of the orbitals, which can leave it tens of meV per atom too high.", "The remaining notes are on the crystal's structure and ground state.", "The crystal's structure is within 0.1 Å of space group C2.", "The crystal's relaxation began in space group C2 with 20 atoms in the primitive cell, and didn't keep that symmetry."]}, "run_times": {"this_property": ["r²SCAN+U relaxation, 3 runs (40 atoms, spin-polarised): from 35 s (24 k-points, 2 steps) to 4.0 min (96 k-points, 2 steps) on 16 vCPUs, summing to 6.6 min.", "r²SCAN+U single point with band energies, 2 runs (40 atoms, 96 k-points, spin-polarised): 1.9 min (bands at 7 k-points) and 5.1 min (bands at 98 k-points) on 16 vCPUs.", "r²SCAN+U single point with Berry-phase polarisation, with its SCF unconverged, 3 runs (40 atoms, 60 k-points, spin-polarised): 2.6 to 6.4 min each on 16 vCPUs, summing to 14 min.", "Together these used 7.4 vCPU-hours."]}}